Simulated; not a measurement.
{"formula": "V2Ru5Ir", "space_group": "Amm2", "property": "magnetic ordering temperature, exchange couplings and magnons", "method": {"name": "r²SCAN linear response, with a classical Monte Carlo", "program": "The DFT code and UppASD 6.0.2"}, "notes": ["The spins are turned slightly, with all the electrons free to relax, and the energy is mapped on E = −Σ J e·e over pairs of unit vectors, so a positive J favours parallel spins.", "The model leaves out anisotropy, which can hold a collinear order against a small gain.", "The Curie–Weiss temperature is much rougher than an ordering temperature, and can have the wrong sign where couplings compete.", "A coupling's neighbours are the number of such pairs that an atom of its first site has, on average.", "An element's sites are numbered as they come in the structure.", "The values leave out spin–orbit coupling.", "The remaining notes are on the crystal's structure and ground state.", "r²SCAN can give a metal moments that are too large, or that the real one lacks, and can choose the wrong order."], "caution": "Some of these results are doubtful; see the notes after them.", "structure": {"cell": {"a": 4.25, "b": 5.414, "c": 9.392}, "sites": [["V", "2a", 0, 0, 0], ["V", "2b", 0.5, 0, 0.3324], ["Ru", "2a", 0, 0, 0.4963], ["Ru", "4d", 0, 0.2439, 0.2485], ["Ru", "4e", 0.5, 0.2449, 0.0832], ["Ir", "2b", 0.5, 0, 0.8349]], "relaxed_in": "r²SCAN", "starting_structure": "a calculated one from the Open Quantum Materials Database"}, "values": {"curie_temperature_K": null, "mean_field_temperature_K": 252, "curie_weiss_temperature_K": 227, "model_keeps_the_order": false, "magnon_bandwidth_meV": null, "mean_spins_with_what_they_induce_μB": {"V1": 0.35, "V2": 0.62}, "chief_couplings": [{"pair": "V1–V2", "distance_Å": 3.78, "neighbours": 6, "J_meV": 6.75}, {"pair": "V1–V2", "distance_Å": 6.6, "neighbours": 4, "J_meV": 1.78}, {"pair": "V1–V2", "distance_Å": 7.1, "neighbours": 2, "J_meV": -1.72}, {"pair": "V1–V2", "distance_Å": 7.1, "neighbours": 4, "J_meV": -0.34}, {"pair": "V1–V1", "distance_Å": 5.42, "neighbours": 6, "J_meV": 3.72}, {"pair": "V1–V1", "distance_Å": 6.89, "neighbours": 4, "J_meV": 0.96}, {"pair": "V1–V1", "distance_Å": 6.89, "neighbours": 8, "J_meV": 0.63}, {"pair": "V2–V2", "distance_Å": 5.42, "neighbours": 6, "J_meV": 3.36}, {"pair": "V2–V2", "distance_Å": 8.5, "neighbours": 2, "J_meV": -1.44}]}, "ground_state": {"method": "r²SCAN", "program": "dft", "energy_above_hull_meV_per_atom": 45, "magnetic_order": "ferromagnetic"}, "notes_on_the_results": {"notes": ["In this calculation it is a metal. The moments on Ru1 (0.14 μB), Ru2 (0.14 μB) and Ru3 (0.11 μB) count as induced, and not as spins. Induced moments are by Hirshfeld's partitioning. The spins of V2 are given the atoms' own moments, by Hirshfeld's partitioning, since the DFT code's figure for the moment that turns with each is much smaller, or of the other sign. The magnons depend on that choice, and are rough.", "All of one atom's couplings add up to: V1 +65.5, V2 +64.3 meV. The model fades them out between 12 and 24 Å, and each sum is of the faded ones, though the chief couplings are given whole.", "Cooled in UppASD, the model ends in a spiral with a period of about 47 Å, 0.14 meV per spin below this order. That gain is 0.4% of the cooled state's energy. In that state the V1–V2 pairs at 3.78 Å that are parallel in this order have a mean cosine of +0.96, and the V1–V2 pairs at 7.10 Å that are parallel in this order have a mean cosine of +0.65.", "In a classical Monte Carlo (UppASD) the cooled state orders at 180 K, against 252 K in mean field. Since that state isn't the collinear order that was calculated, only the mean-field figure, which is nearly the same for both, is given as a value. Moments this small change their size as they turn, which the model leaves out, so the temperatures may be wrong by a factor of two or more.", "The response is on a k-mesh of 864 points, with a smearing of 0.1 eV.", "A metal's distant couplings converge slowly. In our test on 142 metals of up to 16 atoms, by the force theorem, a k-mesh 1.5 times as fine, with the couplings faded out by 36 Å, changed the mean-field temperature by a median 1%. It changed those stiffnesses and magnon speeds that we would give as values by a median 3%, and one in ten by over 14%, and it reversed the order's stability against small turns in 9 of the metals.", "The remaining notes are on the crystal's structure and ground state.", "Another structure of this formula, one from Alexandria in space group Cm, lies 28 meV per atom below the crystal."]}, "run_times": {"this_property": ["r²SCAN single point (8 atoms, 175 k-points, spin-polarised, light settings): 18 s on 4 vCPUs (Intel Xeon).", "r²SCAN single point with exchange couplings (8 atoms, 864 k-points, spin-polarised): 12 min on 8 vCPUs (Intel Xeon).", "UppASD, classical Heisenberg Monte Carlo temperature scan with the model's ground state (2 spins and 1,082 couplings per cell, supercells of some thousands of spins): 14 min on 2 vCPUs (AMD EPYC).", "Together these used 2.1 vCPU-hours."]}}